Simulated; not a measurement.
{"property": "the formation energy and dipole of a step, from a vicinal face", "crystal": "CoSi₂, in the fluorite structure", "terrace": "(111)", "step": "the A step (close-packed, with a square microfacet)", "vicinal_face": "(335)", "PBEsol_sizes_ang": {"terraces' width": 11.93, "step's period": 3.76, "step's height": 3.07}, "series": ["The A step (close-packed, with a square microfacet) on CoSi₂(111), by the terraces' width", "The A step (close-packed, with a square microfacet) between (111) terraces, on the (335) faces of fluorite crystals, by the crystal"], "method": "Plane-wave PAW DFT in VASP 6.6.1, in r²SCAN+rVV10, PBEsol, RPBE and LDA, with the datasets Si and Co (made for PBE), a cutoff of 400 eV and 0.3 eV of first-order Methfessel–Paxton smearing, from which the energies are extrapolated to none. In rVV10, b is 11.95. PBEsol relaxed the atoms, keeping their symmetry, until no force passed 0.010 eV/Å, with rough real-space projectors and 16 k-points in the whole zone. Each method's energy is a single point on that structure, stretched to the method's own bulk lattice, on 95 k-points in PBEsol and as dense a mesh in the others. Each slab's energy includes a small correction for the truncation of its Ewald sum. The runs have no spin. There is no spin–orbit, zero-point or thermal term. No reconstruction was tried, though some real faces and edges have one.", "definitions": "A vicinal face is a regular staircase of terraces and steps, each one layer high. The step's energy is the face's energy less that of its terraces, for each period or length of step, so it includes the steps' interaction at this spacing. The terraces' part is read from a straight line through the energies of relaxed flat slabs of 3 to 8 layers, whose single points have 867 k-points, at as many Co atoms for the area projected on the terrace. That fit, and the mean that gives the terrace's work function, weight the thicker slabs more. A layer is the three atomic planes Si–Co–Si, and the terrace ends in a whole one. The edge can end at different rows of atoms, and 3 such endings are given, from the lowest in PBEsol up. Each is the one that lacks fewest neighbours for its composition, of those in which each of the layer's planes ends in a whole row. Compositions that are off by 1.5 atoms or more in each period weren't tried, nor edges with a singly bonded atom. No edge with partly filled rows or swapped atoms was tried. An edge with more or less Si has an energy that depends on the chemical potentials. It's given midway between the limits that the pure elements set at 0 K, and at each limit, though other compounds may narrow that range. The dipole is the fall in the work function from the flat terrace's, times the face's area for each period of step and the vacuum's permittivity, and is positive with its positive end outward. Each slab was cut from the bulk crystal with a centre of inversion, so that its two faces are alike, and no atom is held. Lengths are in Å, and atoms are listed from the outermost in. Neighbours are those within 2.76 Å as cut. An atom's move and the mean change in its distances to them are from the slab as cut. Its d centre is the mean energy of its filled d states, relative to the Fermi level.", "known_errors": "This method missed our check against 13 measured step energies, some of which are free energies at high temperature. r²SCAN+rVV10's median error was 17% (PBEsol 11%, LDA 14%, RPBE 41%), within our mark of 20%, but only 61% of clearly different pairs came in the right order, where we asked for 80%. Its eight values on Cu, Ag, Pt and Pb were all within 20%, and two on TiN(100) within 31%. On Nb(110) it was five times the measured value, whose surface probably held oxygen. Its dipoles were 28% under the measured one on Cu(111), and 76% under on Pt(111). In PBEsol tests, steps' energies on Cu(111), Cu(100), Ru(0001), Mo(110) and Ir(111) stayed within ±1.5% in slabs 16 to 24 Å thick. Al's were up to 17% higher at 18 Å than at 24 Å with a denser k-mesh and wider smearing, and their dipoles were up to 3.5 times as large, or of the other sign. From 24 to 36 Å, four of Al's then stayed within ±3%, though their dipoles still moved by 10 to 28%. One on Ir(110) varied by ±9% from 18 to 30 Å, one on Pb(100) by ±10% from 18 to 24 Å, and one on Pb(111) by ±13% from 18 to 36 Å. On wide terraces of Cu and Ag, a k-mesh 1.7 times as dense each way moved them by 1 to 3%. Relaxing in each method moved those on Cu, Ru, Mo and TiN(100) by at most 0.5%. None of 13 steps found a lower structure when shaken in a cell twice as long.", "endings": [{"ending": "the first, in which the atom with fewest neighbours is Si, with 5, and each period has 1 more Si atom than the crystal and its terraces would have", "step_energy_meV_per_period": {"r²SCAN+rVV10": 842, "PBEsol": 822, "RPBE": 807, "LDA": 860}, "step_energy_meV_per_ang": {"r²SCAN+rVV10": 224.3, "PBEsol": 218.7, "RPBE": 212.0, "LDA": 230.0}, "agreement": "The methods agree on its sign, and their range is 6% of their mean.", "step_energy_at_the_Co-rich_limit_meV_per_period": {"r²SCAN+rVV10": 1166, "PBEsol": 1260, "RPBE": 1125, "LDA": 1321}, "step_energy_at_the_Si-rich_limit_meV_per_period": {"r²SCAN+rVV10": 517, "PBEsol": 384, "RPBE": 489, "LDA": 398}, "changes_in_PBEsol's_energy_per_period_in_numerical_checks": {"a slab about 13 Å thick in place of 18": "-44 meV (5%)", "a k-mesh about 1.25 times as coarse each way": "-1 meV (0%)", "the two flat slabs of the nearest thicknesses in place of the line through all": "-7 meV (1%)"}, "trial_with_spin": "In r²SCAN+rVV10, on the relaxation's k-mesh and begun with 1 μB on each transition-metal atom, the thinner slab kept no moment over 0.05 μB.", "vicinal_face's_surface_energy_J_per_m2": {"r²SCAN+rVV10": 2.186, "PBEsol": 1.98, "RPBE": 1.578, "LDA": 2.065}, "vicinal_face's_work_function_eV": {"r²SCAN+rVV10": 5.04, "PBEsol": 4.92, "RPBE": 4.81, "LDA": 5.05}, "step_dipole_debye_per_period": {"r²SCAN+rVV10": 0.31, "PBEsol": 0.264, "RPBE": 0.228, "LDA": 0.271}, "change_in_PBEsol's_dipole_on_the_thinner_slab": "+0.033 debye (13%)", "in_PBEsol": {"missing_neighbours_per_period_beyond_the_terraces'": 2.67, "fall_in_the_step's_energy_by_relaxation_meV_per_period": 107, "slab": {"face": "(335)", "atoms": {"Si": 44, "Co": 21}, "thickness_in_the_terrace's_layers": 5.7, "cell_ang": [[3.757, 0.0, 0.0], [1.879, 12.319, 0.0], [0.0, 0.0, 30.2]], "upper_face's_atoms_that_lack_neighbours": ["Si at 1.88 7.72 24.03; 5 neighbours; moved by +0.00 -0.02 -0.19; bonds -3.4%", "Si at 3.76 4.59 23.32; 6 neighbours; moved by +0.00 +0.01 -0.09; bonds -1.5%", "Co at 3.76 6.87 23.20; 7 neighbours; moved by +0.00 +0.00 -0.01; bonds -1.2%; d centre -2.36 eV", "Si at 3.76 9.09 22.92; 7 neighbours; moved by +0.00 -0.08 -0.08; bonds -2.2%", "Si at 1.88 1.46 22.50; 6 neighbours; moved by +0.00 +0.03 -0.09; bonds -1.8%", "Co at 1.88 3.71 22.40; 7 neighbours; moved by +0.00 -0.01 +0.01; bonds -0.7%; d centre -2.16 eV", "Si at 1.88 10.63 21.84; 8 neighbours; moved by +0.00 +0.03 +0.05; bonds +0.2%", "Co at 3.76 0.53 21.62; 7 neighbours; moved by +0.00 -0.04 +0.04; bonds -0.4%; d centre -2.19 eV"]}}}, {"ending": "the second, in which the atom with fewest neighbours is Si, with 5, and each period has no excess of either element", "step_energy_meV_per_period": {"r²SCAN+rVV10": 1202, "PBEsol": 1211, "RPBE": 993, "LDA": 1278}, "step_energy_meV_per_ang": {"r²SCAN+rVV10": 320.3, "PBEsol": 322.2, "RPBE": 260.7, "LDA": 342.0}, "agreement": "The methods agree on its sign, and their range is 24% of their mean.", "changes_in_PBEsol's_energy_per_period_in_numerical_checks": {"a slab about 13 Å thick in place of 18": "-50 meV (4%)", "a k-mesh about 1.25 times as coarse each way": "+1 meV (0%)", "the two flat slabs of the nearest thicknesses in place of the line through all": "-35 meV (3%)"}, "trial_with_spin": "In r²SCAN+rVV10, on the relaxation's k-mesh and begun with 1 μB on each transition-metal atom, the thinner slab kept no moment over 0.05 μB.", "vicinal_face's_surface_energy_J_per_m2": {"r²SCAN+rVV10": 2.311, "PBEsol": 2.115, "RPBE": 1.64, "LDA": 2.211}, "vicinal_face's_work_function_eV": {"r²SCAN+rVV10": 5.01, "PBEsol": 4.92, "RPBE": 4.76, "LDA": 5.09}, "step_dipole_debye_per_period": {"r²SCAN+rVV10": 0.341, "PBEsol": 0.26, "RPBE": 0.29, "LDA": 0.224}, "change_in_PBEsol's_dipole_on_the_thinner_slab": "+0.040 debye (15%)", "in_PBEsol": {"missing_neighbours_per_period_beyond_the_terraces'": 2.67, "fall_in_the_step's_energy_by_relaxation_meV_per_period": 72, "slab": {"face": "(335)", "atoms": {"Si": 44, "Co": 22}, "thickness_in_the_terrace's_layers": 6.0, "cell_ang": [[3.757, 0.0, 0.0], [1.879, 12.319, 0.0], [0.0, 0.0, 29.4]], "upper_face's_atoms_that_lack_neighbours": ["Si at 2.82 6.15 23.21; 6 neighbours; moved by +0.00 -0.01 -0.20; bonds -2.6%", "Co at 2.82 8.44 23.16; 5 neighbours; moved by +0.00 -0.01 -0.05; bonds -1.5%; d centre -1.76 eV", "Si at 2.82 10.67 22.93; 5 neighbours; moved by +0.00 -0.08 -0.08; bonds -2.2%", "Si at 0.94 3.03 22.48; 6 neighbours; moved by +0.00 +0.02 -0.12; bonds -2.0%", "Co at 0.94 5.29 22.39; 7 neighbours; moved by +0.00 -0.01 -0.01; bonds -0.9%; d centre -2.24 eV", "Si at 4.70 7.62 22.18; 9 neighbours; moved by +0.00 +0.02 -0.01; bonds -0.8%", "Si at 4.70 12.15 21.85; 8 neighbours; moved by +0.00 -0.03 +0.06; bonds +0.3%", "Co at 2.82 2.08 21.62; 7 neighbours; moved by +0.00 -0.07 +0.03; bonds -0.2%; d centre -2.19 eV"]}}}, {"ending": "the third, in which the atom with fewest neighbours is Co, with 4, and each period has 1 fewer Si atom than the crystal and its terraces would have", "step_energy_meV_per_period": {"r²SCAN+rVV10": 1549, "PBEsol": 1526, "RPBE": 1143, "LDA": 1625}, "step_energy_meV_per_ang": {"r²SCAN+rVV10": 412.7, "PBEsol": 406.0, "RPBE": 300.3, "LDA": 434.8}, "agreement": "The methods agree on its sign, and their range is 33% of their mean.", "step_energy_at_the_Co-rich_limit_meV_per_period": {"r²SCAN+rVV10": 1225, "PBEsol": 1088, "RPBE": 825, "LDA": 1164}, "step_energy_at_the_Si-rich_limit_meV_per_period": {"r²SCAN+rVV10": 1873, "PBEsol": 1963, "RPBE": 1461, "LDA": 2087}, "changes_in_PBEsol's_energy_per_period_in_numerical_checks": {"a slab about 13 Å thick in place of 18": "-53 meV (3%)", "a k-mesh about 1.25 times as coarse each way": "+0 meV (0%)", "the two flat slabs of the nearest thicknesses in place of the line through all": "-35 meV (2%)"}, "trial_with_spin": "In r²SCAN+rVV10, on the relaxation's k-mesh and begun with 1 μB on each transition-metal atom, the thinner slab kept no moment over 0.05 μB.", "vicinal_face's_surface_energy_J_per_m2": {"r²SCAN+rVV10": 2.431, "PBEsol": 2.224, "RPBE": 1.691, "LDA": 2.333}, "vicinal_face's_work_function_eV": {"r²SCAN+rVV10": 4.74, "PBEsol": 4.66, "RPBE": 4.49, "LDA": 4.84}, "step_dipole_debye_per_period": {"r²SCAN+rVV10": 0.667, "PBEsol": 0.578, "RPBE": 0.623, "LDA": 0.526}, "change_in_PBEsol's_dipole_on_the_thinner_slab": "+0.057 debye (10%)", "in_PBEsol": {"missing_neighbours_per_period_beyond_the_terraces'": 2.67, "fall_in_the_step's_energy_by_relaxation_meV_per_period": 142, "slab": {"face": "(335)", "atoms": {"Co": 22, "Si": 42}, "thickness_in_the_terrace's_layers": 6.0, "cell_ang": [[3.757, 0.0, 0.0], [1.879, 12.319, 0.0], [0.0, 0.0, 29.4]], "upper_face's_atoms_that_lack_neighbours": ["Si at 2.82 6.28 23.17; 6 neighbours; moved by +0.00 +0.12 -0.24; bonds -3.2%", "Co at 2.82 8.51 23.03; 4 neighbours; moved by +0.00 +0.06 -0.18; bonds -2.8%; d centre -1.56 eV", "Si at 0.94 3.03 22.50; 6 neighbours; moved by +0.00 +0.02 -0.10; bonds -1.7%", "Co at 0.94 5.33 22.37; 7 neighbours; moved by +0.00 +0.03 -0.03; bonds -0.6%; d centre -2.21 eV", "Si at 4.70 7.63 22.15; 9 neighbours; moved by +0.00 +0.04 -0.05; bonds -1.4%", "Si at 4.70 12.18 21.73; 6 neighbours; moved by +0.00 +0.00 -0.06; bonds -1.6%", "Co at 2.82 2.13 21.61; 7 neighbours; moved by +0.00 -0.02 +0.02; bonds -0.6%; d centre -2.15 eV", "Si at 2.82 9.04 20.89; 9 neighbours; moved by +0.00 +0.01 -0.09; bonds -1.2%", "Co at 2.82 11.29 20.84; 7 neighbours; moved by +0.00 -0.03 +0.06; bonds -0.4%; d centre -2.16 eV"]}}}], "terrace's_surface_energy_J_per_m2": {"r²SCAN+rVV10": 1.955, "PBEsol": 1.751, "RPBE": 1.348, "LDA": 1.822}, "terrace's_work_function_eV": {"r²SCAN+rVV10": 5.29, "PBEsol": 5.13, "RPBE": 4.99, "LDA": 5.27}, "crystal's_formation_energy_eV_per_formula_unit": {"r²SCAN+rVV10": -1.3, "PBEsol": -1.75, "RPBE": -1.27, "LDA": -1.85}, "bulk_lattices_ang": {"r²SCAN+rVV10": {"a": 5.307}, "PBEsol": {"a": 5.313}, "RPBE": {"a": 5.385}, "LDA": {"a": 5.287}}, "run_times": ["r²SCAN+rVV10 fit of a bulk lattice, in VASP, 3 runs (2 to 3 atoms): 133 to 2,502 s each on 16 vCPUs (AMD EPYC, Intel Xeon).", "PBEsol fit of a bulk lattice, in VASP, 3 runs (2 to 3 atoms): 43 to 775 s each on 16 vCPUs (AMD EPYC).", "RPBE fit of a bulk lattice, in VASP, 3 runs (2 to 3 atoms): 58 to 839 s each on 16 vCPUs (AMD EPYC).", "LDA fit of a bulk lattice, in VASP, 3 runs (2 to 3 atoms): 46 to 757 s each on 16 vCPUs (AMD EPYC).", "PBEsol relaxation of a slab, in VASP, 6 runs (46 to 66 atoms): 424 to 935 s each on 32 vCPUs (AMD EPYC).", "r²SCAN+rVV10 single point of a slab, in VASP, 6 runs (46 to 66 atoms): 467 to 4,352 s each on 32 vCPUs (AMD EPYC, Intel Xeon).", "PBEsol relaxation of a slab, in VASP, 6 runs (9 to 24 atoms): 141 to 1,016 s each on 16 vCPUs (AMD EPYC, Intel Xeon).", "r²SCAN+rVV10 single point of a slab, in VASP, 7 runs (9 to 24 atoms): 230 to 1,472 s each on 16 vCPUs (AMD EPYC, Intel Xeon).", "PBEsol single point of a slab, in VASP, 9 runs (46 to 66 atoms): 923 to 2,446 s each on 32 vCPUs (AMD EPYC, Intel Xeon).", "PBEsol single point of a slab, in VASP, 6 runs (9 to 24 atoms): 120 to 585 s each on 16 vCPUs (AMD EPYC, Intel Xeon).", "RPBE single point of a slab, in VASP, 3 runs (64 to 66 atoms): 1,839 to 1,946 s each on 32 vCPUs (AMD EPYC, Intel Xeon).", "RPBE single point of a slab, in VASP, 6 runs (9 to 24 atoms): 90 to 521 s each on 16 vCPUs (AMD EPYC, Intel Xeon).", "LDA single point of a slab, in VASP, 3 runs (64 to 66 atoms): 1,314 to 1,916 s each on 32 vCPUs (AMD EPYC).", "LDA single point of a slab, in VASP, 6 runs (9 to 24 atoms): 70 to 552 s each on 16 vCPUs (AMD EPYC, Intel Xeon)."]}